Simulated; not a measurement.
{"formula": "CuPN2", "space_group": "I-42d", "property": "point defect", "of": {"defect": "Ag on Cu's site"}, "method": {"name": "r²SCAN supercell at one k-point, searched from several starting structures in PBEsol, corrected for its size, and set against HSE06's band edges", "program": "VASP 6.6.1, with our DFT code for the band edges and the permittivity, and pydefect 0.10.1 for the correction", "known_error": "This sort of defect wasn't checked systematically, but donors' levels deeper than 0.1 eV were 0.4 eV from measured ones on average, and anion vacancies' 0.6 eV, and localised holes were up to 0.8 eV too deep; formation energies were 0.5 eV off for Schottky and Frenkel pairs, nearly all in halides, and a like calculation of neutral oxygen vacancies was 0.8 eV off."}, "notes": ["Charges from +2 to −2 were calculated, in a supercell of 96 atoms whose images lie 9.9 Å apart. There, at one mean-value k-point, away from Γ, VASP relaxed eleven defect structures with PBEsol, and then, with r²SCAN, the best at each charge that the defect held. A relaxation stops, often at its first step in the second functional, once it is predicted to gain under 4 meV more in the first or 8 meV in the second, and that gain is counted. One that runs out of steps may have up to 50 meV left. The size correction (after Kumagai and Oba) uses a static permittivity of 10.3 to 10.4 by axis.", "Aligned by the mean electrostatic potential, HSE06's valence-band top lies 1.15 eV below r²SCAN's, and its conduction-band bottom 0.01 eV below r²SCAN's, whose gap is 2.14 eV with the supercell's settings. Unless it is said below, a deep level stays put while those edges move, so its depth changes by that edge's shift.", "Where Ag has a partly filled d or f shell, its levels are less sure, since r²SCAN misplaces such a shell.", "The remaining notes are on the crystal's structure and ground state.", "The gap in r²SCAN is typically 20 to 30% too narrow, by our tests."], "caution": "Some of these results are doubtful; see the notes after them.", "structure": {"cell": {"a": 4.461, "c": 7.692}, "sites": [["Cu", "4a", 0, 0, 0], ["P", "4b", 0, 0, 0.5], ["N", "8d", 0.3341, 0.25, 0.125]], "relaxed_in": "r²SCAN", "starting_structure": "a calculated one from the Materials Project"}, "values": {"host_band_gap_eV": 3.29, "stable_charges": [1, 0], "transition_levels": [{"charges": "+1/0", "above_valence_band_eV": 0.1, "below_conduction_band_eV": 3.19, "kind": "hole localised at the defect"}], "formation_energy_with_fermi_level_at_valence_band_top_eV": {"+1": 0.91, "0": 1.01}, "formation_energy_with_fermi_level_in_mid_gap_eV": 1.01, "growth_for_these_energies": {"chemical_potentials_from_elements_at_0_K_eV": {"Ag": 0.0, "Cu": 0.0}, "in_equilibrium_with": ["the phases into which the crystal would decompose, in its place", "elemental Ag", "elemental Cu", "solid P₃N₅ from the Materials Project"]}, "unpaired_electrons": {"+1": 1, "0": 0}}, "ground_state": {"method": "r²SCAN", "program": "our DFT code", "energy_above_hull_meV_per_atom": 16, "magnetic_order": "none"}, "notes_on_the_results": {"notes": ["At the level (+1/0) the hole is localised on a single Cu (one with 4 N neighbours). Its energy is taken from the orbital that it empties, in the distorted cell with that orbital filled, since r²SCAN would spread it out, and moves with the valence-band top from r²SCAN to HSE06.", "At a charge of 0, it has 4 N at 2.23 Å, where Cu had 4 N at 2.09 Å. At a charge of +1 the defect has the localised hole. 57% of its orbital is on one Cu, with 9% on another Cu nearby. The first Cu's 4 bonds to N, of 2.10 Å, shorten by 0.02 Å.", "By these energies the crystal can't form from N₂ at 1000 K and 1 bar (−1.03 eV for N), so, of the growths that its competing phases allow, the one that needs the least of that gas is taken, whether or not it is the best. These energies put the crystal 14 meV per atom above its competing phases of other formulas, which is within the functional's error, so it is taken as level with them, which narrows the chemical potentials' range or fixes them.", "These further numbers aren't settled. The distortion that traps the hole costs 0.21 eV, so that its light would peak at 2.97 eV.", "The level (+1/0) lies so near the valence-band top that the charge +1 may not be stable. An electron that might trap itself beside it wasn't sought. Only the nearest neighbours are listed, so longer bonds may be left out. HSE06 often makes so wide a gap too narrow, by a few tenths of an eV or, in the widest, by over 2 eV, so levels may lie further from one edge or both than is given, and one just inside the true gap may be missed. The edges' error also passes into the formation energies of charged states, and of those with a shallow or localised carrier."]}, "run_times": {"this_property": ["Our DFT code, r²SCAN single point (8 atoms, 5×5×5 k-mesh): 5 s on 4 vCPUs (AMD EPYC).", "Our DFT code, HSE06 single point with band energies (8 atoms, 5×5×5 k-mesh, bands at 2 k-points): 12 s on 16 vCPUs (AMD EPYC).", "Our DFT code, r²SCAN single point with band energies (8 atoms, 245 k-points, bands at 4 k-points): 7 s on 4 vCPUs (AMD EPYC).", "Our DFT code, r²SCAN DFPT Γ-point phonons, permittivity and Born charges with their ground state (8 atoms, 200 k-points, further k-points of its own for the field's response): 14 s on 16 vCPUs (AMD EPYC).", "pydefect, finite-size charge corrections, 12 runs: 2 to 4 s each on 4 vCPUs (AMD EPYC), summing to 36 s.", "Its runs, timed or not, include those on the perfect crystal, and any on an element, but not those behind its hull of competing phases."]}}